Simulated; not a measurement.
{"film": "organosilicate glass (SiCOH) with one methyl group to three Si", "guest": "Tl", "charge": "+1", "method": "Plane-wave PAW DFT in our DFT code, at Γ, in fixed periodic cells with one added atom of the guest. Many starts were proposed by a learned potential, and r²SCAN found every structure here, with a cutoff of 330 eV, coarse grids and a held total spin. Energies are single points at those structures, with a free spin and the program's search for lower electronic states, in r²SCAN, r²SCAN+rVV10 and PBEsol at 570 eV, and in HSE06 and DD-PBE0 at 510 eV. (The cutoffs are smooth, and the program's warnings quote their upper ends, 10% higher.) Another method may prefer another site, spin or path than r²SCAN's. DD-PBE0 is PBE0 with 1/ε∞ of exact exchange, here 0.48. A full shell with a wide gap was tested for a magnetic state only in r²SCAN. There is no spin–orbit coupling, and no thermal or zero-point term. A cell's highest filled and lowest empty Kohn–Sham levels are given where they lie at the guest, shifted for its images, which can put them outside the gap.", "cells": "The film is modelled by 5 periodic cells, with no surface, which were chosen from 12 for a low energy and a wide gap. Each was built from chosen groups, with no dangling bond, by Wooten, Winer and Weaire's bond switching on our own rough springs, at a chosen 1.72 g/cm³, so its chemistry is assumed, and a deposited film has more defects. The learned potential PET-MAD-S 1.6 then relaxed each, with or without a brief anneal, and kept whichever of 60 or more local disturbances lowered it, and r²SCAN+rVV10 relaxed it to zero stress. This record uses 3 of them.", "check_against_measurements": "This film and charge haven't been checked. In the method's main check, which it missed, singly charged ions' barriers in SiO₂ and As₂Se₃ were about a quarter too low. Six looser comparisons were from 56% too low to 31% too high, and four disputed or doubtful measurements were missed by factors of 2 to 9.", "known_errors": "Cells' barriers scatter by a median 21% of their mean. A missed chain leaves a barrier too high, and a missed site too low. Searched twice as hard from another seed, 11 barriers under 2.8 eV moved by a mean of 7% (37% at worst). Higher ones are usually too high: 11 moved by a mean of 12% (39% at worst), mostly downwards. The RPA, at r²SCAN's structures, differed from 113 full shells' barriers by a mean of 4%, and VASP's r²SCAN from 14 barriers by 1%. In cells four times as large, 9 barriers at charge +1 moved by a mean of 1.4%, and 3 other saddles weren't found again. Real films have rarer and deeper traps, and other defects, than a few small cells do.", "film_alone": {"atoms_in_a_cell": {"Si": 30, "C": 10, "O": 55, "H": 30}, "density_g_per_cm3": 1.79, "r²SCAN_permittivity_at_Γ_as_a_median_of_three_cells": {"static": 3.27, "optical": 2.07}, "gap_at_Γ_eV": {"r²SCAN": 6.36, "r²SCAN+rVV10": 6.22, "PBEsol": 5.68, "HSE06": 7.25, "DD-PBE0": 10.12}}, "definitions": "A cell's barrier is the highest top on the lowest chain of hops found that takes the guest from its lowest site to a site at least 10 Å away, and counts from the lowest site. The search, in r²SCAN, pulled the guest from the low sites in many directions, ran elastic bands between some of them, converged the saddles that mattered, and relaxed to both sides of each. The other methods were run only at the first site and r²SCAN's one or two highest tops, so they can miss their own highest. It's that atom's own barrier, with no field and no other defect. The charge is the whole cell's, and the barrier has no correction for its images. The film's strain energy is that of its atoms as they stand, with the guest taken away, over the untouched film. Its lasting change compares the last site with the first, each emptied and relaxed. Two of the film's atoms count as bonded up to 0.33 Å over their covalent radii's sum, unless both are Si, Ge, B or P and they share two or more N, O or C neighbours. A bond is listed as broken or made only if their distance also changes by over 0.5 Å, and a metal's contacts with metals, Si or Ge aren't listed.", "this_charge's_mean_energy_over_the_stablest_at_mid-gap_eV": {"r²SCAN": 0.0, "HSE06": 0.0}, "mean_barrier_eV": {"r²SCAN": 0.52, "r²SCAN+rVV10": 0.53, "PBEsol": 0.48, "HSE06": 0.48, "DD-PBE0": 0.47}, "methods_spread_percent_of_r²SCAN's": 12, "methods_agree_on_the_cells'_order": false, "rates": {"about": "log₁₀ of the rate a second of such a move, from each method's mean barrier, with an assumed prefactor of 10¹³ a second, no field, and the film and the charge unchanged. An error of 0.2 eV is 1.5 powers of ten at 400 °C.", "100 °C": {"r²SCAN": 6.0, "r²SCAN+rVV10": 5.8, "PBEsol": 6.5, "HSE06": 6.5, "DD-PBE0": 6.7, "r²SCAN's_slowest_and_fastest_cells": [5.7, 6.5]}, "400 °C": {"r²SCAN": 9.1, "r²SCAN+rVV10": 9.0, "PBEsol": 9.4, "HSE06": 9.4, "DD-PBE0": 9.5, "r²SCAN's_slowest_and_fastest_cells": [9.0, 9.4]}}, "by_cell": {"cell 1": {"search": "147 pulls and 12 bands met 31 sites and 15 converged saddles, in 4,963 force calls, of which the last 3,687 gained little or nothing.", "barrier_eV": {"r²SCAN": 0.54, "r²SCAN+rVV10": 0.57, "PBEsol": 0.52, "HSE06": 0.49, "DD-PBE0": 0.49}, "r²SCAN": {"lowest_site": {"film's_bonds_changed": "none", "neighbours_Å": "none (the nearest is O at 2.79)", "guest's_Bader_charge_e": 0.88, "cell's_moment_μB": 0, "lowest_empty_level": {"over_the_film's_valence_edge_eV": 4.39, "share_on_the_guest": 0.57}, "film's_strain_energy_eV": 0.22, "atoms_within_3.6_Å_of_the_guest_xyz": "O 2.06 -0.34 -1.85; O -1.58 -2.40 0.54; O 0.42 -1.98 2.12; O 0.86 2.89 0.33; H -2.82 -0.36 -1.38; H -1.79 -1.49 -2.28; H -1.47 2.06 2.28; Si 2.62 -1.82 -1.48; O 1.95 2.22 -1.93; O 3.05 -1.77 0.08; C -2.75 -1.38 -1.77; O 1.37 -2.82 -1.68"}, "highest_top": {"distance_from_the_lowest_site_Å": 4.4, "film's_bonds_changed_since_then": "none", "neighbours_Å": "O 2.59", "guest's_Bader_charge_e": 0.86, "cell's_moment_μB": 0, "lowest_empty_level": {"over_the_film's_valence_edge_eV": 3.9, "share_on_the_guest": 0.57}, "film's_strain_energy_eV": 0.28, "atoms_within_3.6_Å_of_the_guest_xyz": "O -2.45 -0.30 -0.80; H 1.81 1.49 1.17; H -0.55 2.42 -1.55; O -2.46 0.52 1.58; H -0.88 2.95 0.13; H -0.20 -0.83 -2.99; H 2.33 0.01 2.06; H 1.31 -2.54 -1.51; C 2.40 1.09 2.00; Si -3.39 -0.31 0.55; C -0.64 3.29 -0.88; Si -2.53 -1.17 -2.20"}, "hops": [{"top_eV": 0.54, "neighbours_at_the_top_Å": "O 2.59", "next_site_eV": 0.29, "neighbours_there_Å": "O 2.68", "guest_moves_Å": 4.5, "film's_largest_move_Å": 0.3, "lesser_sites_passed": 1}, {"top_eV": 0.53, "neighbours_at_the_top_Å": "O 2.70", "next_site_eV": 0.28, "neighbours_there_Å": "none (the nearest is O at 2.77)", "guest_moves_Å": 6.1, "film's_largest_move_Å": 0.3, "lesser_sites_passed": 2}, {"top_eV": 0.38, "neighbours_at_the_top_Å": "O 2.64", "next_site_eV": 0.24, "neighbours_there_Å": "none (the nearest is O at 2.79)", "guest_moves_Å": 2.4, "film's_largest_move_Å": 0.7}], "film's_bonds_changed_at_the_end": "none", "lasting_change_in_the_film_eV": 0.0}}, "cell 2": {"search": "128 pulls and 19 bands met 30 sites and 14 converged saddles, in 4,296 force calls, of which the last 3,663 gained little or nothing.", "barrier_eV": {"r²SCAN": 0.53, "r²SCAN+rVV10": 0.57, "PBEsol": 0.53, "HSE06": 0.42, "DD-PBE0": 0.42}, "r²SCAN": {"lowest_site": {"film's_bonds_changed": "none", "neighbours_Å": "none (the nearest is O at 2.85)", "guest's_Bader_charge_e": 0.86, "cell's_moment_μB": 0, "lowest_empty_level": {"over_the_film's_valence_edge_eV": 4.81, "share_on_the_guest": 0.5}, "film's_strain_energy_eV": 0.29, "atoms_within_3.6_Å_of_the_guest_xyz": "O -1.99 -1.76 1.03; O 1.16 -2.56 0.49; O 2.24 -0.52 1.71; O -0.74 -0.59 -2.80; H -0.84 2.92 0.03; H -2.54 1.37 -1.17; O 1.55 1.96 1.88; Si 2.81 1.01 1.59; O 1.83 -0.51 -2.79; O 3.20 1.27 0.03; H -1.44 2.65 1.68; Si 2.54 -2.04 1.18; O -2.67 -1.65 -1.50; Si -2.33 -2.67 -0.30; C -0.83 3.30 1.06"}, "highest_top": {"distance_from_the_lowest_site_Å": 4.0, "film's_bonds_changed_since_then": "none", "neighbours_Å": "none (the nearest is O at 2.77)", "guest's_Bader_charge_e": 0.88, "cell's_moment_μB": 0, "lowest_empty_level": {"over_the_film's_valence_edge_eV": 3.85, "share_on_the_guest": 0.6}, "film's_strain_energy_eV": 0.29, "atoms_within_3.6_Å_of_the_guest_xyz": "O 0.56 -2.70 0.29; H 1.28 2.41 0.63; H -0.49 2.73 0.65; O 2.02 -1.73 -1.60; O 2.77 -1.35 0.77; O -0.75 -2.45 -1.97; Si 2.12 -2.47 -0.17; C 0.50 3.11 0.94; Si -0.76 -3.23 -0.53; O -2.03 -2.70 0.28"}, "hops": [{"top_eV": 0.53, "neighbours_at_the_top_Å": "none (the nearest is O at 2.77)", "next_site_eV": 0.23, "neighbours_there_Å": "none (the nearest is O at 2.71)", "guest_moves_Å": 6.1, "film's_largest_move_Å": 0.5, "lesser_sites_passed": 1}, {"top_eV": 0.48, "neighbours_at_the_top_Å": "O 2.65", "next_site_eV": 0.27, "neighbours_there_Å": "none (the nearest is O at 2.77)", "guest_moves_Å": 3.4, "film's_largest_move_Å": 0.5}, {"top_eV": 0.47, "neighbours_at_the_top_Å": "O 2.69", "next_site_eV": 0.43, "neighbours_there_Å": "O 2.71", "guest_moves_Å": 4.5, "film's_largest_move_Å": 1.3, "lesser_sites_passed": 1}], "film's_bonds_changed_at_the_end": "none", "lasting_change_in_the_film_eV": 0.0}}, "cell 3": {"search": "155 pulls and 6 bands met 22 sites and 11 converged saddles, in 4,517 force calls, of which the last 3,699 gained little or nothing.", "barrier_eV": {"r²SCAN": 0.48, "r²SCAN+rVV10": 0.46, "PBEsol": 0.4, "HSE06": 0.53, "DD-PBE0": 0.51}, "r²SCAN": {"lowest_site": {"film's_bonds_changed": "none", "neighbours_Å": "none (the nearest is O at 2.76)", "guest's_Bader_charge_e": 0.87, "cell's_moment_μB": 0, "lowest_empty_level": {"over_the_film's_valence_edge_eV": 4.56, "share_on_the_guest": 0.54}, "film's_strain_energy_eV": 0.26, "atoms_within_3.6_Å_of_the_guest_xyz": "O -0.95 1.01 2.38; O 1.54 0.48 2.39; O -0.31 2.98 -0.43; O 0.91 1.76 -2.47; H 2.33 -2.05 0.67; O 2.88 0.99 -0.96; O -3.03 0.37 1.01; H 1.04 -2.54 1.79; O 1.80 -0.66 -2.78; Si 2.27 0.86 -2.48; Si 0.45 1.48 3.11; C 2.08 -2.24 1.72; Si -2.46 1.51 2.03"}, "highest_top": {"distance_from_the_lowest_site_Å": 10.1, "film's_bonds_changed_since_then": "none", "neighbours_Å": "O 2.63", "guest's_Bader_charge_e": 0.85, "cell's_moment_μB": 0, "lowest_empty_level": {"over_the_film's_valence_edge_eV": 4.54, "share_on_the_guest": 0.53}, "film's_strain_energy_eV": 0.49, "atoms_within_3.6_Å_of_the_guest_xyz": "O -1.46 -1.04 1.92; O 0.13 -2.00 -1.85; O 1.35 0.19 -2.47; H 1.22 1.17 2.31; H 1.24 2.38 1.02; O -1.83 1.50 1.86; O 1.49 2.40 -1.11; C 0.96 2.20 2.05; O -1.09 2.52 -1.57; H 2.33 -2.25 -0.27; Si 2.39 1.31 -1.92; Si -2.61 0.11 2.09; O -0.04 -3.09 1.34; Si 0.80 -1.20 -3.11; O 3.43 0.63 -0.90"}, "hops": [{"top_eV": 0.36, "neighbours_at_the_top_Å": "O 2.60", "next_site_eV": 0.1, "neighbours_there_Å": "O 2.67", "guest_moves_Å": 5.3, "film's_largest_move_Å": 0.3, "lesser_sites_passed": 1}, {"top_eV": 0.46, "neighbours_at_the_top_Å": "O 2.67, O 2.68", "next_site_eV": 0.05, "neighbours_there_Å": "none (the nearest is O at 2.83)", "guest_moves_Å": 5.2, "film's_largest_move_Å": 0.6, "lesser_sites_passed": 1}, {"top_eV": 0.48, "neighbours_at_the_top_Å": "O 2.63", "next_site_eV": 0.36, "neighbours_there_Å": "O 2.63", "guest_moves_Å": 5.8, "film's_largest_move_Å": 1.4, "lesser_sites_passed": 1}], "film's_bonds_changed_at_the_end": "none", "lasting_change_in_the_film_eV": 0.0}}}, "run_times": ["further relaxations at one charge, in r²SCAN at the searches' cutoff, in our DFT code, 3 runs (126 atoms): 43 to 45 s each on one H100.", "a stretch of the search for hops, in r²SCAN at the searches' cutoff, in our DFT code, 3 runs (126 atoms): 481 to 550 s each on one H100.", "single points in r²SCAN, with the search for lower states, in our DFT code, 6 runs (125 to 126 atoms): 149 to 438 s each on 8 vCPUs (AMD EPYC 9755).", "single points in r²SCAN, then r²SCAN+rVV10, then PBEsol, with the search for lower states, in our DFT code, 9 runs (126 atoms): 79 to 145 s each on 8 vCPUs (AMD EPYC 9755).", "single points in HSE06, then DD-PBE0, with the search for lower states, in our DFT code, 9 runs (126 atoms): 15 to 27 s each on one H100.", "relaxations of the film with the guest taken out, in r²SCAN at the searches' cutoff, in our DFT code, 3 runs (125 atoms): 153 to 255 s each on 4 vCPUs (AMD EPYC 9755)."]}